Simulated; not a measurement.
{"formula": "C12H10CoKN10", "space_group": "C2/c", "property": "Bader charges", "method": {"name": "r²SCAN+rVV10, with Bader's analysis of the density", "program": "our DFT code", "known_error": "In our tests on over 100 crystals, our DFT code's and VASP's mean charges of an element differed by 0.01 e in the median, and by about 0.3 e at most, in perchlorates, where our DFT code's match a calculation with all the electrons."}, "notes": ["Sites are numbered by element in the order of the structure's list, and are given only where an element's atoms differ by 0.05 e or more.", "A Bader charge is not an oxidation state: in a salt it's usually smaller, and in an alloy it also counts how the atoms share the space.", "Our own script averages the atoms' charges, and gives any maximum of the density on a bond between two like atoms of a non-metal or metalloid to those atoms.", "The remaining notes are on the crystal's structure and ground state.", "The gap in r²SCAN+rVV10 is typically 20 to 30% too narrow, by our tests."], "values": {"mean_charges_e": {"K": 0.89, "Co": 1.01, "C": 0.76, "N": -1.41, "H": 0.31}, "charges_of_unlike_sites_e": {"C1": 1.13, "C2": 0.43, "C3": 0.42, "C4": 0.86, "C5": 0.87, "C6": 0.85, "N1": -1.46, "N2": -1.47, "N3": -1.33, "N4": -1.45, "N5": -1.35, "H1": 0.2, "H2": 0.52, "H3": 0.16, "H4": 0.53, "H5": 0.16}, "mean_basin_volumes_Å3": {"K": 21.1, "Co": 7.7, "C": 10.2, "N": 19.3, "H": 4.3}}, "structure": {"cell": {"a": 13.161, "b": 8.715, "c": 14.898, "beta": 111.92}, "sites": [["K", "4e", 0, 0.2478, 0.25], ["Co", "4c", 0.25, 0.25, 0], ["C", "8f", 0.118, 0.3494, 0.568], ["C", "8f", 0.12, 0.2228, 0.6971], ["C", "8f", 0.1248, 0.1185, 0.6311], ["C", "8f", 0.1598, 0.273, 0.0715], ["C", "8f", 0.1665, 0.0858, 0.9291], ["C", "8f", 0.1676, 0.3961, 0.9087], ["N", "8f", 0.1077, 0.2902, 0.119], ["N", "8f", 0.1208, 0.022, 0.3871], ["N", "8f", 0.1166, 0.3649, 0.6563], ["N", "8f", 0.1208, 0.4913, 0.8541], ["N", "8f", 0.1236, 0.2004, 0.552], ["H", "8f", 0.114, 0.44, 0.5178], ["H", "8f", 0.1112, 0.467, 0.687], ["H", "8f", 0.1178, 0.2082, 0.7678], ["H", "8f", 0.1227, 0.1523, 0.4889], ["H", "8f", 0.1279, -0.0049, 0.633]], "relaxed_in": "r²SCAN+rVV10", "starting_structure": "a measured one from the Crystallography Open Database"}, "ground_state": {"method": "r²SCAN+rVV10", "program": "our DFT code", "energy_above_hull_meV_per_atom": 200, "magnetic_order": "none"}, "notes_on_the_results": {"notes": ["The basins leave out 2% of the cell, where the density is under 0.001 electrons per bohr³."]}, "run_times": {"this_property": ["Our DFT code, r²SCAN+rVV10 single point with Bader charges (68 atoms, 63 k-points): 62 s on 16 vCPUs (AMD EPYC)."]}}